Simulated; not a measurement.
{"molecule": "CoCp(CO)(CNMe)", "what": "The cross section and rate for the ionisation of carbonyl(cyclopentadienyl)(methyl isocyanide)cobalt by electrons, with its polarisability, in the gas", "formula": "C8H8CoNO", "ligands": {"Cp": "cyclopentadienyl", "CO": "carbonyl", "CNMe": "methyl isocyanide"}, "about": "Each species is calculated as one molecule in vacuum, in its lowest form found. Molecules are chosen to fill series, and some have never been made.", "series": ["The ions of MCp(CO)(CNMe), in the gas", "The ions of CoCp(CO)L (L neutral), in the gas"], "method": {"structure": "The lowest form found of the neutral, a singlet, from starts that the learned potential OrbMol-v2 proposed. It was relaxed in ωB97X-D3(BJ), in PySCF.", "cross_section": "The binary-encounter-Bethe (BEB) model of Kim and Rudd (Phys. Rev. A 50, 3954), a formula with no fitted constant, on the binding and kinetic energies of Hartree–Fock orbitals from PySCF 2.15.1. Those are in def2-TZVP. The level with the largest share (66%) of the orbital that ωB97X-D3(BJ)'s ion lacks is moved to ωB97M-V's vertical ionisation energy, as is any that lies above that, and the others keep Hartree–Fock's energies, which are often too deep. The rates depend strongly on those levels, so they're rougher than the peak. It's the total over all the ions that a collision gives, but leaves out excitation followed by autoionisation. Orbitals of like energies are listed together. Atoms beyond Ne have that basis uncontracted, and SBKJC core potentials, after Huo and Kim (Chem. Phys. Lett. 319, 576). Ionisation from those cores is left out.", "on_G₀W₀'s_levels": "The same sum, on ωB97X-D3(BJ)'s orbitals in that basis, with their binding energies from PySCF's G₀W₀ (density-fitted, by analytic continuation), and with no level moved. Each estimates a band of the photoelectron spectrum, without spin–orbit coupling, though beyond about 20 eV a real band often breaks up into satellites. Levels that DFT puts deeper than 40 eV only keep DFT's energies, and are marked so. A level's make-up is Löwdin's, in the free atoms' orbitals.", "dipole_and_polarisability": "ωB97M-V without its VV10 term, in PySCF, with all electrons in x2c-TZVPPall and diffuse functions. The polarisability is the electronic part alone, from the dipole in small static fields."}, "checks_against_measurements": ["On 1 measured peak cross section of a transition metal's compound, BEB on Hartree–Fock's levels is off by 0.30 Å² (2.0%), but that is too few to judge. BEB on G₀W₀'s levels is off by 9.7%.", "The rates, and the cross sections away from the peak, aren't checked.", "On 23 measured first photoelectron bands of transition metals' compounds (mostly closed shells), G₀W₀ is off by a mean of 0.25 eV (2.6%) and at most 0.7 eV, which passes the limit of 5% that was set beforehand. Their deeper levels aren't checked.", "On 16 measured polarisabilities (of hydrides, halides, three metallocenes and OsO4), ωB97M-V is off by a mean of 0.31 Å³ (3.6%), which passes the limit of 6% that was set beforehand, as do its trends. It had no case like this one, so this counts as unchecked."], "doubts": ["Some of these results are doubtful; see the notes after them."], "vertical_ionisation_energy_eV": {"ωB97M-V": 6.28, "PBE0-D3(BJ)": 6.32, "r²SCAN-D4": 6.51, "B2GP-PLYP-D3(BJ)": 7.42}, "Hartree–Fock_orbitals_[binding_eV,kinetic_eV,electrons]": [[7.3, 65.1, 2, "moved to the ionisation energy"], [8.8, 37.5, 2], [10.4, 178.3, 2], [10.6, 136.9, 2], [11.2, 165.7, 2], [12.4, 133.5, 2], [13.8, 44.1, 6], [13.9, 48.4, 2], [14.0, 67.3, 2], [14.4, 37.0, 2], [15.0, 40.7, 2], [15.5, 54.7, 2], [16.6, 55.3, 4], [17.8, 29.2, 2], [17.8, 39.8, 4], [19.0, 31.8, 2], [19.7, 36.8, 4], [20.6, 45.4, 2], [21.3, 65.3, 2], [25.7, 41.6, 4], [28.3, 43.8, 2], [31.5, 38.5, 2], [35.2, 58.2, 2], [40.1, 77.1, 2], [78.7, 114.5, 6], [121.9, 60.4, 2], [306.3, 436.0, 16], [424.9, 601.7, 2], [561.2, 794.4, 2]], "BEB_cross_section_Å²": {"8 eV": 0.403, "10 eV": 1.04, "12 eV": 1.87, "15 eV": 3.4, "20 eV": 7.17, "30 eV": 13.8, "50 eV": 20.1, "70 eV": 22.0, "100 eV": 22.2, "200 eV": 18.6, "500 eV": 11.6, "1000 eV": 7.19}, "its_peak": {"eV": 86, "Å²": 22.3}, "BEB_rate_coefficient_for_Maxwellian_electrons_m³_per_s": {"kT = 2 eV": {"value": 1.3e-15, "with_the_methods'_highest_and_lowest_ionisation_energies": [7.7e-16, 1.3e-15]}, "kT = 3 eV": {"value": 6.3e-15, "with_the_methods'_highest_and_lowest_ionisation_energies": [4.7e-15, 6.3e-15]}, "kT = 5 eV": {"value": 3.1e-14, "with_the_methods'_highest_and_lowest_ionisation_energies": [2.7e-14, 3.1e-14]}, "kT = 10 eV": {"value": 1.5e-13, "with_the_methods'_highest_and_lowest_ionisation_energies": [1.4e-13, 1.5e-13]}}, "on_G₀W₀'s_levels": {"G₀W₀_levels_[binding_eV,kinetic_eV,electrons,make-up]": [[6.4, 103.2, 2, "48% C 2p, 37% Co 3d"], [6.7, 181.1, 2, "85% Co 3d"], [7.3, 177.6, 2, "84% Co 3d"], [8.4, 164.7, 2, "74% Co 3d"], [9.0, 55.7, 2, "76% C 2p"], [9.0, 90.6, 2, "58% C 2p, 37% Co 3d"], [12.4, 49.9, 2, "44% C 2p, 30% N 2p"], [12.6, 41.4, 4, "60% C 2p"], [12.8, 38.3, 4, "76% C 2p"], [13.2, 38.1, 2, "66% C 2p"], [13.8, 38.8, 2, "67% C 2p, 26% H 1s"], [13.8, 65.9, 2, "39% C 2p, 21% Co 3d"], [14.7, 54.6, 4, "60% O 2p, 32% C 2p"], [15.2, 48.2, 2, "43% C 2p, 22% O 2p"], [16.4, 30.0, 4, "50% C 2p, 22% H 1s"], [17.3, 28.9, 2, "54% C 2p, 29% H 1s"], [17.7, 37.4, 2, "48% C 2p, 25% C 2s"], [17.7, 41.5, 2, "42% C 2p, 25% C 2s"], [18.0, 60.0, 2, "30% O 2p, 22% C 2s"], [18.6, 45.4, 2, "31% C 2p"], [22.3, 42.8, 4, "56% C 2s, 30% C 2p"], [24.9, 45.6, 2, "40% C 2s, 36% N 2p"], [26.8, 39.1, 2, "62% C 2s, 25% C 2p"], [29.7, 58.7, 2, "49% N 2s, 25% C 2s"], [33.5, 78.2, 2, "58% O 2s"], [66.6, 114.5, 2, "100% Co 3p", "DFT's"], [68.1, 114.2, 4, "99% Co 3p", "DFT's"], [105.6, 60.2, 2, "96% Co 3s", "DFT's"], [280.4, 435.4, 16, "99% C 1s", "DFT's"], [393.3, 601.1, 2, "99% N 1s", "DFT's"], [524.1, 793.7, 2, "100% O 1s", "DFT's"]], "BEB_cross_section_Å²": {"8 eV": 0.398, "10 eV": 1.28, "12 eV": 2.33, "15 eV": 4.67, "20 eV": 9.73, "30 eV": 17.6, "50 eV": 24.6, "70 eV": 26.5, "100 eV": 26.5, "200 eV": 22.1, "500 eV": 13.7, "1000 eV": 8.51}, "its_peak": {"eV": 83, "Å²": 26.8}, "BEB_rate_coefficient_for_Maxwellian_electrons_m³_per_s": {"kT = 2 eV": 1.5e-15, "kT = 3 eV": 8.1e-15, "kT = 5 eV": 4e-14, "kT = 10 eV": 1.9e-13}, "agreement": "Its first level, at 6.42 eV, is 2% above ωB97M-V's vertical ionisation energy. Its peak is 20% above that on Hartree–Fock's levels, and its rate at kT = 3 eV is 27% above theirs."}, "in_ωB97M-V": {"dipole_moment_D": 4.32, "mean_polarisability_Å³": 19.6}, "atoms_in_ωB97X-D3(BJ)_Å": "Co 0.000 0.000 0.000; C 0.581 -2.016 0.201; C 0.998 -1.293 1.335; C -0.176 -0.713 1.941; C -1.321 -1.123 1.211; C -0.849 -1.877 0.097; H 1.220 -2.557 -0.496; H 2.022 -1.171 1.686; H -0.180 -0.088 2.835; H -2.357 -0.865 1.427; H -1.470 -2.317 -0.684; C -0.292 0.385 -1.667; O -0.490 0.631 -2.773; C 0.572 1.660 0.374; N 0.945 2.733 0.637; C 1.403 4.040 0.942; H 1.267 4.693 0.068; H 2.471 4.014 1.206; H 0.833 4.451 1.788", "notes_on_the_results": {"doubts": ["The double hybrid lies 0.92 eV outside the other functionals' range for the vertical ionisation energy. Either side may be wrong, as where one determinant describes a species badly.", "In B2GP-PLYP-D3(BJ), CoCp(CO)(CNMe)⁺ at the neutral's structure slid away from the electronic state that it started in."]}, "run_times": ["ωB97X-D3(BJ) relaxations of a neutral species, with its vibrations, and its single points in four functionals and with spin–orbit coupling, and its ions at that structure, its Hartree–Fock orbitals and its dipole in small fields, in PySCF (19 atoms): 1,621 s on 16 vCPUs (AMD EPYC).", "ωB97X-D3(BJ) single points of a neutral and its cation, with the neutral's Hartree–Fock orbitals and G0W0 levels, in PySCF (19 atoms): 325 s on 16 vCPUs (AMD EPYC)."]}